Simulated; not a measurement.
{"formula": "Ba3Ga3NbSi2O14", "space_group": "P321", "property": "phonon spectrum", "method": {"name": "harmonic phonons by finite displacements in r²SCAN", "program": "The DFT code for the forces and phonopy 4.13 for the interpolation, with our own scripts for the force constants and sums", "known_error": "In our tests of r²SCAN on insulators without moments, the highest optical frequency at Γ, without any longitudinal shift, was typically 1.3% from the measured one (91 crystals) and the entropy at 298 K 1.2% (62), with nine in ten within about 6 and 4%, but one soft polar mode was 30% too low."}, "notes": ["The force constants are from frozen waves at 4 distinct wavevectors, on a superlattice that is at least 10 Å across.", "The LO–TO splitting is from Born charges and ε∞ found by perturbation theory with r²SCAN.", "The optical frequencies at Γ are without the shift of the longitudinal modes.", "The sums over the modes are given whether or not the crystal survives to each temperature, and leave out anharmonicity and thermal expansion.", "An instability between the calculated wavevectors could be missed, as could a weak one to a uniform strain.", "The Debye temperature is that of a Debye spectrum with the same mean frequency, and can lie far from the usual one, which rests on the sound waves.", "The dispersion's lines are in the reciprocal axes of the conventional cell, and run from Γ up to the wave that doubles the primitive cell. A point with * is interpolated, which is least sure for the lowest branches, and can make a real mode imaginary. At ζ = 0 the longitudinal modes have their shift for that direction.", "The remaining notes are on the crystal's structure and ground state.", "In a wide-gap oxide of Ti, V, Nb, Ta, Mo or W, the gap in r²SCAN is typically 0 to 15% below the measured edge of absorption, by our tests."], "values": {"has_imaginary_modes": false, "highest_frequency_cm-1": 1032, "optical_frequencies_at_gamma_cm-1": [82, 89, 89, 92, 94, 94, 97, 106, 106, 127, 130, 130, 149, 161, 161, 172, 172, 189, 196, 196, 202, 226, 226, 228, 229, 242, 252, 252, 287, 287, 306, 314, 314, 317, 317, 327, 398, 398, 419, 419, 458, 458, 470, 482, 482, 501, 523, 523, 563, 563, 572, 577, 618, 665, 665, 677, 677, 803, 870, 870, 889, 894, 929, 929, 986, 998], "highest_longitudinal_frequency_at_gamma_cm-1": 1028, "frequencies_at_zone_boundary_cm-1": {"M": [56, 57, 59, 73, 78, 81, 89, 91, 95, 103, 109, 116, 116, 137, 140, 142, 145, 159, 164, 184, 193, 197, 202, 205, 213, 221, 226, 239, 251, 253, 264, 289, 294, 298, 306, 312, 316, 322, 340, 401, 403, 421, 440, 453, 463, 485, 495, 502, 506, 526, 543, 552, 553, 576, 576, 615, 672, 676, 677, 703, 802, 869, 890, 892, 904, 925, 958, 991, 994], "L": [60, 76, 76, 78, 88, 89, 95, 98, 99, 101, 108, 117, 129, 133, 138, 150, 154, 155, 171, 177, 184, 187, 193, 199, 204, 207, 212, 214, 229, 232, 247, 272, 297, 299, 304, 311, 341, 346, 360, 403, 404, 425, 434, 450, 455, 472, 478, 495, 506, 526, 529, 530, 531, 580, 594, 651, 652, 666, 686, 698, 823, 870, 884, 888, 899, 914, 932, 1011, 1018], "A": [74, 74, 83, 83, 87, 87, 94, 94, 104, 110, 116, 116, 128, 128, 136, 136, 153, 174, 174, 175, 175, 177, 187, 196, 196, 206, 216, 216, 223, 235, 262, 282, 287, 287, 318, 318, 341, 341, 362, 396, 396, 424, 424, 448, 471, 471, 489, 489, 499, 527, 527, 534, 534, 566, 605, 652, 652, 681, 681, 709, 825, 870, 870, 889, 896, 922, 922, 1007, 1032]}, "dispersion_cm-1": {"(ζ, 0, 0)": {"ζ = 0": [0, 0, 0, 82, 89, 89, 92, 94, 94, 97, 106, 112, 127, 130, 135, 149, 161, 161, 172, 185, 189, 196, 202, 217, 226, 228, 228, 229, 242, 252, 253, 287, 295, 306, 314, 314, 317, 327, 331, 398, 401, 419, 457, 458, 463, 470, 482, 501, 506, 523, 528, 563, 565, 572, 577, 618, 665, 676, 677, 712, 803, 870, 889, 894, 900, 929, 957, 986, 998], "ζ = 1/4*": [33, 36, 55, 75, 83, 86, 90, 92, 93, 102, 106, 112, 123, 129, 137, 144, 152, 160, 180, 183, 188, 196, 201, 212, 219, 225, 227, 230, 242, 254, 261, 288, 297, 303, 308, 315, 316, 322, 338, 399, 401, 420, 447, 454, 463, 479, 489, 500, 507, 524, 534, 558, 561, 574, 577, 617, 668, 676, 677, 708, 803, 869, 889, 893, 902, 927, 957, 988, 996], "ζ = 1/2": [56, 57, 59, 73, 78, 81, 89, 91, 95, 103, 109, 116, 116, 137, 140, 142, 145, 159, 164, 184, 193, 197, 202, 205, 213, 221, 226, 239, 251, 253, 264, 289, 294, 298, 306, 312, 316, 322, 340, 401, 403, 421, 440, 453, 463, 485, 495, 502, 506, 526, 543, 552, 553, 576, 576, 615, 672, 676, 677, 703, 802, 869, 890, 892, 904, 925, 958, 991, 994]}, "(ζ, ζ, 0)": {"ζ = 0": [0, 0, 0, 82, 89, 89, 92, 94, 94, 97, 106, 112, 127, 130, 135, 149, 161, 161, 172, 185, 189, 196, 202, 217, 226, 228, 228, 229, 242, 252, 253, 287, 295, 306, 314, 314, 317, 327, 331, 398, 401, 419, 457, 458, 463, 470, 482, 501, 506, 523, 528, 563, 565, 572, 577, 618, 665, 676, 677, 712, 803, 870, 889, 894, 900, 929, 957, 986, 998], "ζ = 1/3*": [49, 49, 59, 75, 76, 76, 89, 98, 98, 111, 111, 117, 121, 141, 141, 148, 149, 149, 151, 180, 180, 199, 203, 203, 221, 221, 241, 241, 242, 259, 259, 285, 291, 301, 307, 307, 321, 321, 341, 402, 402, 420, 445, 445, 461, 488, 499, 505, 505, 527, 547, 549, 549, 576, 576, 614, 676, 676, 686, 686, 802, 866, 891, 891, 916, 916, 957, 992, 992], "ζ = 1/2": [56, 57, 59, 73, 78, 81, 89, 91, 95, 103, 109, 116, 116, 137, 140, 142, 145, 159, 164, 184, 193, 197, 202, 205, 213, 221, 226, 239, 251, 253, 264, 289, 294, 298, 306, 312, 316, 322, 340, 401, 403, 421, 440, 453, 463, 485, 495, 502, 506, 526, 543, 552, 553, 576, 576, 615, 672, 676, 677, 703, 802, 869, 890, 892, 904, 925, 958, 991, 994]}, "(0, 0, ζ)": {"ζ = 0": [0, 0, 0, 87, 89, 89, 94, 94, 97, 98, 106, 106, 128, 130, 130, 161, 161, 164, 172, 172, 189, 196, 196, 202, 226, 226, 228, 237, 252, 252, 275, 287, 287, 314, 314, 317, 317, 323, 327, 398, 398, 419, 419, 458, 458, 476, 482, 482, 501, 523, 523, 563, 563, 577, 593, 665, 665, 677, 677, 723, 803, 870, 870, 890, 894, 929, 929, 998, 1028], "ζ = 1/4*": [50, 53, 80, 81, 87, 89, 92, 96, 98, 109, 112, 113, 119, 119, 146, 149, 150, 163, 164, 171, 188, 190, 195, 199, 206, 220, 227, 229, 234, 236, 271, 287, 289, 295, 309, 322, 328, 334, 350, 394, 401, 419, 425, 459, 459, 470, 476, 491, 502, 523, 525, 547, 553, 569, 601, 655, 658, 679, 683, 715, 816, 869, 871, 889, 895, 925, 927, 1003, 1030], "ζ = 1/2": [74, 74, 83, 83, 87, 87, 94, 94, 104, 110, 116, 116, 128, 128, 136, 136, 153, 174, 174, 175, 175, 177, 187, 196, 196, 206, 216, 216, 223, 235, 262, 282, 287, 287, 318, 318, 341, 341, 362, 396, 396, 424, 424, 448, 471, 471, 489, 489, 499, 527, 527, 534, 534, 566, 605, 652, 652, 681, 681, 709, 825, 870, 870, 889, 896, 922, 922, 1007, 1032]}}, "density_of_states": {"bin_width_cm-1": 100, "percent_of_modes": [13, 20, 16, 9, 11, 10, 6, 1, 7, 4, 2]}, "mean_frequency_cm-1": 385, "mean_frequency_by_element_cm-1": {"Ba": 104, "Ga": 247, "Nb": 244, "Si": 586, "O": 456}, "debye_temperature_of_the_mean_frequency_K": 739, "widest_gap_cm-1": 79, "branch_groups": [{"branches": 39, "range_cm-1": [0, 362], "kinetic_energy_percent": {"O": 47, "Ba": 23, "Ga": 19}}, {"branches": 2, "range_cm-1": [394, 410], "kinetic_energy_percent": {"O": 93}}, {"branches": 8, "range_cm-1": [418, 508], "kinetic_energy_percent": {"O": 85}}, {"branches": 6, "range_cm-1": [522, 605], "kinetic_energy_percent": {"O": 66, "Si": 25}}, {"branches": 5, "range_cm-1": [614, 723], "kinetic_energy_percent": {"O": 91}}, {"branches": 1, "range_cm-1": [802, 825], "kinetic_energy_percent": {"O": 95}}, {"branches": 6, "range_cm-1": [866, 958], "kinetic_energy_percent": {"O": 77, "Si": 22}}, {"branches": 2, "range_cm-1": [986, 1032], "kinetic_energy_percent": {"O": 56, "Si": 44}}], "zero_point_energy_meV_per_atom": 71.6, "vibrational_free_energy_meV_per_atom": {"50 K": 71, "100 K": 69, "200 K": 59, "298 K": 41, "600 K": -48, "1000 K": -221}, "vibrational_entropy_J_per_K_mol_atoms": {"50 K": 1.8, "100 K": 6.0, "200 K": 14.1, "298 K": 20.7, "600 K": 35.2, "1000 K": 47.2}, "isochoric_heat_capacity_J_per_K_mol_atoms": {"50 K": 3.8, "100 K": 8.6, "200 K": 14.8, "298 K": 18.4, "600 K": 22.7, "1000 K": 24.0}, "isochoric_specific_heat_at_298_K_J_per_g_K": 0.425, "mean_on_site_force_constant_N_per_m": {"Ba": 107, "Ga": 357, "Nb": 447, "Si": 731, "O": 258}, "rms_displacement_along_one_axis_at_298_K_Å": {"Ba": 0.086, "Ga": 0.073, "Nb": 0.071, "Si": 0.072, "O": 0.098}, "rms_displacement_along_one_axis_at_0_K_Å": {"Ba": 0.037, "Ga": 0.038, "Nb": 0.034, "Si": 0.042, "O": 0.06}, "rms_displacement_by_axis_at_298_K_Å": {"Ba": {"c": 0.088, "perpendicular to c": 0.085}, "Ga": {"c": 0.071, "perpendicular to c": 0.074}, "Nb": {"c": 0.067, "perpendicular to c": 0.073}, "Si": {"c": 0.071, "perpendicular to c": 0.072}, "O": {"c": 0.092, "perpendicular to c": 0.1}}}, "structure": {"cell": {"a": 8.537, "c": 5.2}, "sites": [["Ba", "3e", 0.4305, 0, 0], ["Ga", "3f", 0.7438, 0, 0.5], ["Nb", "1a", 0, 0, 0], ["Si", "2d", "1/3", "2/3", 0.4805], ["O", "2d", "1/3", "2/3", 0.7872], ["O", "6g", 0.1096, 0.8925, 0.7737], ["O", "6g", 0.1758, 0.701, 0.3549]], "relaxed_in": "r²SCAN", "starting_structure": "a calculated one from the Materials Project"}, "ground_state": {"method": "r²SCAN", "program": "dft", "energy_above_hull_meV_per_atom": 0, "magnetic_order": "none"}, "notes_on_the_results": {"notes": ["The zone's boundary is listed only where a wave doubles the cell. The softest mode there has 35% of its kinetic energy on O, 29% on Ba, 17% on Nb and 16% on Ga. O moves furthest."]}, "run_times": {"this_property": ["r²SCAN single point (23 atoms, 72 k-points): 32 s on 4 vCPUs (AMD EPYC).", "r²SCAN single point, 109 runs: from 13 s (23 atoms, 72 k-points) to 51 s (46 atoms, 36 k-points) on 16 vCPUs, summing to 49 min.", "r²SCAN DFPT permittivity and Born charges with their ground state (23 atoms, 36 k-points, further k-points of its own for the field's response): 52 s on 4 vCPUs (AMD EPYC 9R45).", "phonopy, phonon spectrum and thermal properties from given force constants (23 atoms): 7 s on 4 vCPUs (AMD EPYC).", "phonopy, phonon density of states from given force constants (23 atoms): 4 s on 4 vCPUs (AMD EPYC).", "phonopy, phonon dispersion from given force constants (23 atoms): 2 s on 4 vCPUs (AMD EPYC).", "Together these used 13 vCPU-hours."]}}